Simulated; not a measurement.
{"formula": "SrSe", "space_group": "Fm-3m", "property": "Seebeck coefficient against doping and temperature", "of": {"carriers": "electrons"}, "method": {"name": "Boltzmann equation at a constant relaxation time, on HSE06's bands with spin–orbit coupling, as our own script fitted them to its levels and r²SCAN's", "program": "The DFT code and BoltzTraP2 26.3.1"}, "notes": ["BoltzTraP2 interpolated the bands from 111 k-points that symmetry leaves distinct, and misses further points near the edges by about 1 meV.", "Each mass is that of one parabolic band with as many electrons and the same conductivity or Seebeck coefficient.", "While one sign of carrier conducts, the coefficient depends on how the relaxation time changes with energy, and not on its length. The second set of values has scattering in proportion to the density of states, which in doped crystals missed measurements by more, nearly always falling short, and sometimes had the wrong sign.", "The highest power factor is sought among the dopings of 10¹⁷ to 10²¹ per cm³ that give the coefficient the carriers' own sign, and leave the Fermi level within 0.5 eV of the gap.", "Doping only moves the Fermi level in the static crystal's bands, which is crude at 10²¹ per cm³. Phonon drag and polarons are left out, and whether the crystal can be so doped or so heated isn't calculated.", "The remaining notes are on the crystal's structure and ground state.", "The gap in r²SCAN+rVV10 is typically 20 to 30% too narrow, by our tests."], "caution": "Some of these results are doubtful; see the notes after them.", "values": {"net_doping_per_cm3": [1e+18, 1e+19, 1e+20, 1e+21], "seebeck_coefficient_microvolt_per_K": {"300 K": [-486, -291, -118, -29], "600 K": [-576, -379, -191, -57], "900 K": [-629, -431, -239, -83]}, "seebeck_coefficient_with_scattering_by_density_of_states_microvolt_per_K": {"300 K": [-437, -245, -86, -17], "600 K": [-529, -332, -150, -34], "900 K": [-581, -384, -194, -53]}, "conductivity_over_relaxation_time_1e18_per_ohm_m_s": {"300 K": [0.073, 0.73, 7.2, 66], "600 K": [0.072, 0.72, 7.1, 66], "900 K": [0.07, 0.7, 7.0, 65]}, "fermi_level_above_the_conduction_band_bottom_eV": {"300 K": [-0.08, -0.02, 0.07, 0.36], "600 K": [-0.22, -0.1, 0.05, 0.36], "900 K": [-0.37, -0.19, 0.0, 0.35]}, "conductivity_mass_in_electron_masses": {"300 K": [0.38, 0.38, 0.39, 0.43], "600 K": [0.39, 0.39, 0.4, 0.43], "900 K": [0.4, 0.4, 0.4, 0.43]}, "seebeck_mass_in_electron_masses": {"300 K": [0.95, 0.95, 0.95, 0.97], "600 K": [0.95, 0.95, 0.95, 0.97], "900 K": [0.95, 0.95, 0.96, 0.97]}, "highest_power_factor_over_relaxation_time_1e10_W_per_m_K2_s": {"300 K": 10, "600 K": 28, "900 K": 50}, "doping_at_that_power_factor_per_cm3": {"300 K": 9e+19, "600 K": 2e+20, "900 K": 4e+20}, "seebeck_coefficient_at_that_power_factor_microvolt_per_K": {"300 K": -128, "600 K": -133, "900 K": -134}, "gap_of_these_bands_eV": 2.92}, "structure": {"cell": {"a": 6.243}, "sites": [["Sr", "4a", 0, 0, 0], ["Se", "4b", 0.5, 0.5, 0.5]], "relaxed_in": "r²SCAN+rVV10", "starting_structure": "a measured one from the Crystallography Open Database"}, "ground_state": {"method": "r²SCAN+rVV10", "program": "dft", "energy_above_hull_meV_per_atom": 0, "magnetic_order": "none"}, "notes_on_the_results": {"notes": ["The bands are r²SCAN's, corrected by a fit to HSE06's own levels at 58 k-points. Near the edges the fit misses a point that is left out of it by about 1 meV, on average.", "The bands have a gap of 2.92 eV, against a gap of 2.51 eV in r²SCAN with spin–orbit coupling.", "Within 0.3 eV of their bottom, the conduction bands have minima at X (3 valleys). Valleys with a barrier of under 15 meV between them count as one."], "on_the_method": {"known_error": "In our only tests with gaps over 1 eV in r²SCAN, on three oxides and TiCoSb, whose gaps reach 2.2 eV, it fell short of all 14 measured coefficients, typically by a third."}}, "run_times": {"this_property": ["r²SCAN single point, 2 runs (2 atoms): 4 s (5×5×5 k-mesh) and 5 s (9×9×9 k-mesh) on 4 vCPUs (AMD EPYC).", "r²SCAN single point with band energies, 2 runs (2 atoms, 5×5×5 k-mesh): 3 s (bands at 6 k-points) and 5 s (bands at 46 k-points) on 4 vCPUs (AMD EPYC).", "r²SCAN+SOC single point with band energies, 5 runs (2 atoms, 5×5×5 k-mesh): from 3 s (bands at 10 k-points) to 7 s (bands at 71 k-points) on 4 vCPUs (AMD EPYC), summing to 27 s.", "Gaussian-process model of a hybrid's correction to the bands, 3 runs: 1 s each on 4 vCPUs (AMD EPYC), summing to 3 s.", "HSE06+SOC single point with band energies, 2 runs (2 atoms, 5×5×5 k-mesh, light settings): 20 s (bands at 20 k-points) and 23 s (bands at 28 k-points) on 16 vCPUs (AMD EPYC).", "BoltzTraP2, band interpolation and Boltzmann transport (2 atoms, 4 bands, 111 irreducible k-points): 9 s on 4 vCPUs (AMD EPYC).", "BoltzTraP2, band interpolation and search for valleys (2 atoms, 4 bands, 111 irreducible k-points): 4 s on 4 vCPUs (AMD EPYC).", "Together these used 15 vCPU-minutes."]}}